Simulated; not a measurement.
{"material": "amorphous SiO₂/largely crystalline HfO₂ with an oxide layer of 50% Sr and 50% V", "family": "dipole layers between amorphous silica and largely crystalline hafnia", "design": {"dopant": "V", "codopant": "Sr", "share": 50}, "added_cations_1e14_per_cm2": {"Sr": 3.63, "V": 3.63}, "method": "Learned potentials made this structure. NEP89 quenched the two films, and PET-MAD relaxed them, and then, with every mass set to 25 u, melted the middle of the stack at 5000 K, held it at 3200 K for 4.5 ps, cooled it to 1400 K in 9 ps and then to 100 K, and relaxed it. r²SCAN at 500 eV (PAW, Γ point, dipole correction) then relaxed it for up to 12 steps, towards 0.12 eV/Å. Atoms tagged 0 stayed where the potentials put them, and those tagged 2 moved as one body. The undoped stacks' and crystalline oxides' values were calculated beforehand in the DFT code, with the same PAW files. A threshold shift is the vacuum step of a blank, which is the same stack with a layer of HfO₂, less this stack's.", "check_against_measurements": "This method missed its check: for six elements, differences between mean shifts were 0.32 V off, where 0.25 was allowed and predicting no change gives 0.44. That supports a large change's direction, and not its size. The other quantities are unchecked. Measured with Sr alone, in other stacks: the most negative of five caps of unknown dose (Kirsch et al., Applied Physics Letters, 2008), whose shifts were 0.25 to 0.6 V in size (Sivasubramani et al., VLSI Symposium 2007). No measured shift was compared for V.", "limits": "There is no silicon channel, gate metal or fixed charge, and the layer was put at the interface by hand. The potentials have no explicit long-range electrostatics. PET-MAD's energies favour large dipoles more than r²SCAN's do, so it probably exaggerates differences between layers. The slab's free faces can set its gap. The melt's height is fixed by an assumed volume for each oxide, which the added thickness mostly repeats.", "note": "This is one small glass. Its step scatters from glass to glass by 0.6 to 1.2 V, depending on the layer, so only the mean of many is a prediction. A state's shares are as the DFT code divides it among the atoms, and another division would give other shares.", "zero_of_the_shifts": "The blank only adds HfO₂ to HfO₂, which should shift nothing, yet its vacuum step lies 0.26 ± 0.05 V from that of the stack with no layer, for an unknown cause. So the zero of these shifts is unsure by about that much, and those from the blank were mostly more negative than the measured ones.", "threshold_shift_of_all_cells_V": {"mean": -0.648, "standard_error": 0.08, "cells": 126, "mean_from_the_stack_with_no_layer": -0.387}, "r2SCAN": {"vacuum_step_hafnia_less_silica_eV": -0.737, "slab_gap_eV": 2.273, "highest_filled_state_shares": {"O": 0.93, "Si": 0.0, "Hf": 0.06, "V": 0.01, "Sr": 0.01}, "lowest_empty_state_shares": {"O": 0.27, "Si": 0.02, "Hf": 0.01, "V": 0.7, "Sr": 0.01}, "threshold_shift_V": -1.04, "largest_force_left_eV_per_angstrom": 0.116, "dopants": {"Sr": {"effective_coordination_number": 5.19, "oxygen_bond_angstrom": 2.544, "share_of_its_oxygens_on_Si": 0.41, "share_of_its_oxygens_on_Hf": 0.41}, "V": {"effective_coordination_number": 3.57, "oxygen_bond_angstrom": 1.717, "share_of_its_oxygens_on_Si": 0.5, "share_of_its_oxygens_on_Hf": 0.19}}, "Si_O_Si_bridges": 42, "oxygens_on_one_Si": 13, "O_O_bonds": 0}, "structure_from_the_learned_potentials": {"cell_angstrom": [10.5, 10.5, 30.0], "elements": "O O Si O Si Si Si O O O O Si O O O O O O O Si O Si O Si O Si Si O O Si O Si O O O O O Si O O Si O Si Si O O Si O O O O Si Si O O O Si O Si O O O O O O O O Si O Si Si O O O O O Hf O O Hf Hf Hf O O Hf O O O O O Hf O O Hf Hf Hf Hf O O O O O Hf O Hf O O O Hf O O O O O O O Hf Hf Hf Hf Hf O Hf Hf O O O O O O Hf O O Hf O O O Hf O O Hf O O O O V O O Sr O O O O O Sr V O O O Sr V V O Sr O O", "tags": "1010111001001001011010101001001001000011101110100000010011100111011000101121211111112112222112121211112112212112222211111121211111112111122111111111111111111111111111", "positions_angstrom": [[3.527, 1.468, 10.129], [4.858, 1.587, 7.674], [5.028, 6.905, 9.564], [4.294, 5.002, 6.753], [0.285, 2.885, 11.58], [3.338, 2.278, 11.569], [1.768, 10.141, 16.701], [9.667, 4.363, 6.157], [8.791, 8.791, 8.3], [1.886, 2.987, 11.564], [9.619, 6.216, 7.82], [8.195, 3.984, 6.778], [4.511, 6.003, 10.828], [8.882, 0.385, 5.206], [7.023, 5.058, 6.422], [10.278, 3.587, 10.197], [2.601, 3.229, 5.941], [3.093, 5.019, 16.115], [7.996, 2.516, 10.812], [2.325, 1.642, 6.042], [5.341, 9.914, 14.91], [7.65, 1.052, 6.052], [0.42, 0.481, 16.604], [9.894, 7.629, 8.557], [3.501, 9.134, 13.559], [5.708, 5.776, 7.01], [1.197, 8.036, 6.281], [8.466, 5.163, 14.299], [0.794, 8.129, 7.878], [0.125, 5.529, 6.727], [5.815, 8.224, 10.064], [8.999, 10.402, 8.306], [2.305, 1.253, 7.645], [6.118, 5.172, 12.86], [0.942, 1.291, 5.299], [7.701, 0.554, 7.604], [5.988, 5.991, 8.597], [3.509, 1.893, 8.552], [7.337, 10.296, 10.784], [7.935, 7.745, 11.487], [4.667, 5.048, 12.177], [0.524, 9.231, 5.428], [6.775, 8.851, 11.21], [5.03, 8.653, 13.869], [8.052, 4.448, 18.157], [8.339, 3.732, 8.375], [9.907, 5.149, 13.54], [3.242, 3.494, 8.561], [4.696, 9.592, 7.118], [5.389, 7.23, 6.348], [7.774, 2.646, 5.999], [4.857, 0.524, 6.416], [4.173, 8.086, 7.025], [8.313, 5.244, 10.566], [3.883, 7.493, 8.519], [3.593, 0.827, 5.433], [8.681, 3.768, 9.946], [4.686, 9.58, 17.892], [9.004, 6.612, 11.131], [1.544, 5.079, 7.387], [6.196, 0.616, 5.518], [10.29, 1.354, 11.677], [4.468, 3.428, 11.78], [10.084, 7.321, 10.124], [0.556, 6.672, 5.66], [9.384, 0.467, 9.742], [10.081, 3.696, 12.828], [10.387, 0.167, 5.786], [2.803, 8.039, 6.165], [2.924, 4.26, 7.156], [8.588, 0.934, 11.132], [10.269, 0.291, 7.396], [5.042, 2.864, 21.623], [8.52, 1.098, 22.013], [6.126, 4.56, 22.97], [4.786, 6.656, 17.934], [1.852, 6.306, 23.947], [5.044, 6.339, 21.513], [2.207, 10.214, 18.319], [1.44, 6.285, 20.264], [6.763, 6.11, 18.292], [4.085, 0.977, 18.372], [0.089, 10.209, 13.907], [8.513, 7.928, 21.957], [9.537, 1.058, 23.725], [7.75, 2.812, 20.344], [0.557, 8.069, 20.732], [6.125, 1.059, 22.978], [8.323, 2.807, 24.072], [3.181, 8.058, 23.909], [7.014, 6.312, 22.352], [0.078, 3.803, 16.532], [2.294, 3.209, 14.357], [1.852, 9.803, 23.951], [4.093, 8.073, 22.059], [7.015, 2.809, 22.353], [1.67, 2.758, 20.147], [8.321, 6.302, 24.068], [7.472, 6.07, 20.257], [10.196, 2.672, 19.091], [0.571, 4.465, 20.662], [3.075, 4.653, 20.161], [9.538, 4.558, 23.712], [8.263, 9.461, 14.972], [6.614, 2.651, 18.509], [3.177, 1.056, 23.898], [0.1, 2.8, 23.009], [7.763, 9.827, 20.429], [7.015, 9.81, 22.356], [8.555, 4.573, 21.972], [2.558, 6.363, 22.066], [8.32, 9.804, 24.078], [0.099, 6.305, 23.012], [0.099, 9.804, 23.02], [6.124, 8.06, 22.979], [0.812, 4.553, 24.785], [4.096, 4.592, 22.057], [4.146, 1.072, 22.041], [1.482, 9.85, 20.281], [9.101, 4.498, 19.972], [3.555, 4.729, 18.127], [9.967, 6.294, 19.298], [9.537, 8.058, 23.721], [9.009, 8.151, 19.948], [3.179, 4.56, 23.897], [3.059, 8.171, 20.04], [2.942, 0.514, 15.872], [2.556, 9.752, 22.086], [3.047, 1.017, 20.264], [0.545, 1.084, 20.785], [3.389, 8.083, 18.051], [5.051, 9.79, 21.557], [0.811, 1.058, 24.794], [9.877, 2.144, 16.995], [5.45, 1.809, 17.143], [0.707, 5.517, 14.459], [7.379, 6.502, 16.265], [1.85, 2.805, 23.945], [0.81, 8.052, 24.792], [2.121, 6.277, 18.346], [9.078, 0.972, 20.024], [8.206, 1.34, 18.092], [5.472, 7.236, 14.525], [2.563, 2.846, 22.052], [5.563, 1.373, 19.618], [6.69, 5.876, 14.814], [3.272, 1.062, 12.677], [7.79, 7.879, 18.362], [10.102, 6.031, 16.76], [10.048, 9.802, 19.27], [5.476, 4.347, 18.593], [9.919, 6.316, 12.42], [1.996, 8.551, 16.522], [5.983, 4.57, 15.408], [6.949, 9.848, 17.0], [9.051, 0.228, 14.283], [8.197, 0.789, 12.798], [8.764, 1.677, 15.292], [2.776, 2.8, 18.354], [1.556, 9.868, 12.153], [2.411, 4.77, 14.566], [3.992, 0.551, 14.411], [4.936, 1.844, 14.418], [7.135, 2.943, 13.574], [3.445, 5.4, 13.226], [5.921, 8.932, 12.562]]}, "structure_after_r2SCAN": {"cell_angstrom": [10.5, 10.5, 30.0], "elements": "O O Si O Si Si Si O O O O Si O O O O O O O Si O Si O Si O Si Si O O Si O Si O O O O O Si O O Si O Si Si O O Si O O O O Si Si O O O Si O Si O O O O O O O O Si O Si Si O O O O O Hf O O Hf Hf Hf O O Hf O O O O O Hf O O Hf Hf Hf Hf O O O O O Hf O Hf O O O Hf O O O O O O O Hf Hf Hf Hf Hf O Hf Hf O O O O O O Hf O O Hf O O O Hf O O Hf O O O O V O O Sr O O O O O Sr V O O O Sr V V O Sr O O", "tags": "1010111001001001011010101001001001000011101110100000010011100111011000101121211111112112222112121211112112212112222211111121211111112111122111111111111111111111111111", "positions_angstrom": [[3.532, 1.487, 10.124], [4.858, 1.587, 7.674], [5.047, 6.933, 9.547], [4.294, 5.002, 6.753], [0.295, 2.972, 11.562], [3.334, 2.352, 11.529], [1.672, 10.516, 16.588], [9.667, 4.363, 6.157], [8.791, 8.791, 8.3], [1.896, 3.079, 11.505], [9.619, 6.216, 7.82], [8.195, 3.984, 6.778], [4.482, 6.061, 10.791], [8.882, 0.385, 5.206], [7.023, 5.058, 6.422], [10.266, 3.684, 10.192], [2.601, 3.229, 5.941], [3.048, 5.266, 16.001], [7.993, 2.572, 10.797], [2.325, 1.642, 6.042], [5.346, 10.028, 14.861], [7.65, 1.052, 6.052], [0.396, 0.959, 16.478], [9.894, 7.629, 8.557], [3.484, 9.266, 13.556], [5.708, 5.776, 7.01], [1.197, 8.036, 6.281], [8.405, 5.235, 14.191], [0.794, 8.129, 7.878], [0.125, 5.529, 6.727], [5.826, 8.265, 10.011], [8.999, 10.402, 8.306], [2.305, 1.253, 7.645], [6.087, 5.256, 12.808], [0.942, 1.291, 5.299], [7.701, 0.554, 7.604], [5.988, 5.991, 8.597], [3.509, 1.893, 8.552], [7.322, 10.367, 10.754], [7.891, 7.816, 11.493], [4.644, 5.107, 12.124], [0.524, 9.231, 5.428], [6.746, 8.93, 11.172], [5.009, 8.768, 13.828], [7.947, 4.823, 18.053], [8.339, 3.732, 8.375], [9.881, 5.232, 13.522], [3.242, 3.494, 8.561], [4.696, 9.592, 7.118], [5.389, 7.23, 6.348], [7.774, 2.646, 5.999], [4.857, 0.524, 6.416], [4.173, 8.086, 7.025], [8.258, 5.302, 10.539], [3.883, 7.493, 8.519], [3.593, 0.827, 5.433], [8.668, 3.828, 9.942], [4.605, 9.971, 17.796], [8.941, 6.669, 11.12], [1.544, 5.079, 7.387], [6.196, 0.616, 5.518], [10.29, 1.448, 11.642], [4.481, 3.487, 11.716], [10.038, 7.352, 10.121], [0.556, 6.672, 5.66], [9.387, 0.474, 9.74], [10.12, 3.778, 12.824], [10.387, 0.167, 5.786], [2.803, 8.039, 6.165], [2.924, 4.26, 7.156], [8.594, 0.995, 11.116], [10.269, 0.291, 7.396], [4.959, 3.295, 21.47], [8.423, 1.507, 21.861], [6.035, 4.989, 22.818], [4.723, 7.067, 17.78], [1.76, 6.736, 23.795], [4.962, 6.766, 21.358], [2.13, 10.606, 18.186], [1.364, 6.689, 20.123], [6.714, 6.497, 18.129], [4.011, 1.378, 18.242], [0.15, 10.41, 13.957], [8.417, 8.364, 21.807], [9.446, 1.487, 23.572], [7.668, 3.229, 20.211], [0.465, 8.473, 20.582], [6.034, 1.489, 22.825], [8.232, 3.237, 23.919], [3.09, 8.487, 23.756], [6.923, 6.742, 22.2], [-0.112, 4.282, 16.393], [2.218, 3.348, 14.345], [1.761, 10.233, 23.798], [4.009, 8.5, 21.92], [6.924, 3.238, 22.2], [1.592, 3.164, 20.009], [8.23, 6.731, 23.915], [7.411, 6.534, 20.099], [10.135, 3.082, 18.952], [0.49, 4.87, 20.532], [2.988, 5.074, 20.019], [9.447, 4.988, 23.56], [8.345, 9.706, 15.075], [6.526, 3.068, 18.373], [3.086, 1.485, 23.746], [0.009, 3.229, 22.856], [7.672, 10.238, 20.253], [6.924, 10.239, 22.203], [8.463, 5.008, 21.818], [2.477, 6.782, 21.919], [8.229, 10.233, 23.926], [0.008, 6.735, 22.859], [0.008, 10.233, 22.868], [6.033, 8.489, 22.827], [0.721, 4.982, 24.632], [4.014, 5.021, 21.922], [4.063, 1.503, 21.899], [1.393, 10.256, 20.147], [9.028, 4.906, 19.831], [3.499, 5.124, 18.018], [9.911, 6.694, 19.155], [9.446, 8.487, 23.568], [8.922, 8.548, 19.801], [3.088, 4.989, 23.744], [2.974, 8.562, 19.895], [2.924, 0.775, 15.754], [2.472, 10.169, 21.937], [2.959, 1.427, 20.12], [0.458, 1.494, 20.656], [3.314, 8.472, 17.926], [4.967, 10.216, 21.406], [0.72, 1.487, 24.642], [9.794, 2.595, 16.868], [5.365, 2.208, 17.013], [0.706, 5.705, 14.357], [7.384, 6.729, 16.09], [1.759, 3.234, 23.793], [0.719, 8.482, 24.64], [2.041, 6.667, 18.183], [9.004, 1.38, 19.884], [8.13, 1.78, 17.959], [5.397, 7.329, 14.432], [2.485, 3.268, 21.905], [5.479, 1.792, 19.484], [6.662, 5.995, 14.718], [3.262, 1.161, 12.651], [7.767, 8.256, 18.161], [10.247, 6.608, 16.651], [9.968, 10.213, 19.12], [5.403, 4.77, 18.484], [9.869, 6.381, 12.386], [1.811, 8.908, 16.435], [5.962, 4.719, 15.385], [6.884, 10.262, 16.984], [9.102, 0.436, 14.297], [8.217, 0.833, 12.773], [8.733, 1.965, 15.162], [2.693, 3.205, 18.223], [1.555, 9.898, 12.194], [2.366, 4.917, 14.484], [4.006, 0.689, 14.338], [4.98, 1.96, 14.329], [7.119, 3.056, 13.486], [3.401, 5.47, 13.125], [5.846, 9.052, 12.487]]}, "run_times": ["melt and quench of 2 cells with the learned potential PET-MAD, 64 runs (166 atoms): 2,007 to 5,670 s each on 4 vCPUs (AMD EPYC, Intel Xeon).", "r²SCAN relaxation, 128 runs (166 atoms): 115 to 1,144 s each on 16 vCPUs (AMD EPYC, Intel Xeon).", "HSE06 single point, 4 runs (166 atoms): 723 to 1,045 s each on 16 vCPUs (AMD EPYC, Intel Xeon)."]}